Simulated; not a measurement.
{"material": "amorphous Hf₇₆Al₁₃Zr₁₁ oxide", "family": "amorphous high-κ oxides", "design": {"base": "Hf", "second": "Zr", "second_percent": 11, "third": "Al", "third_percent": 13, "fourth": null, "fourth_percent": 0, "nitrogen": 0}, "nominal_atomic_percent": {"Al": 4.43, "Hf": 25.89, "O": 65.93, "Zr": 3.75}, "method": "One cell of this glass, which learned potentials quenched from the melt and DFT then relaxed. One cell's values scatter about the glass's. Springs kept the hot anions from pairing. So fast a quench leaves more disorder than a real glass has, and the composition may really crystallise or unmix. VASP then calculated the cells in r²SCAN+rVV10 at one k-point, without spin. A cell counts as relaxed if no force is over 0.15 eV/Å. A learned potential proposes how the ions follow a strain or a field, and directions in which it slides are pinned. That can leave one cell's modulus a fifth too high. The moduli are Voigt's averages, an upper bound. Neighbours are counted within 1.32 times the cation's usual distance to its three nearest anions, and their means are over the cations. The mean bond length averages each kind of bond's median. The formation energy is from the elements' crystals and molecules, whose runs had their own cutoff and k-meshes, with no correction. The electrons' responses are plain r²SCAN's. The spectrum is of independent electrons on a finer mesh, with the empty bands raised by HSE06's shift. Tauc's line is fitted where α is 30,000 to 200,000 per cm, and no gap is given where it ends well below the cells' lowest transitions. The index is at 633 nm, from ε∞ in a finite field, with that spectrum's dispersion.", "check_against_measurements": {"summary": "Against measurements on dense films and bulk glasses of oxides and oxynitrides, this method's mean error, and its root-mean-square error in a change, were: density 1% low and 5% (45 cases); Young's modulus 18% low and 21% (29 cases); index 1% high and 3% (34 cases); dielectric constant κ 3% low and 37% (76 cases); Tauc gap 13% low and 23% (31 cases, and 1 with no value). Over amorphous materials of all sorts, they were 1% high and 2% for 50 bond lengths, and 1% high and 13% for 53 coordination numbers. No formation energy or thermal conductivity was compared.", "properties": {"density": {"bar": "met", "least_change_taken_as_resolved": "12%"}, "Young's modulus": {"bar": "missed, with an error in a change of 21% (23% among films), against a bar of 11% and 64% for predicting no change", "least_change_taken_as_resolved": "26%"}, "refractive index": {"bar": "missed, with an error in a change of 4.1% among films, against a bar of 3.5% and 19% for predicting no change", "least_change_taken_as_resolved": "7%"}, "dielectric constant κ": {"bar": "missed, with an error in a change of 37% (45% among films), against a bar of 15% and 90% for predicting no change", "least_change_taken_as_resolved": "57%"}, "Tauc gap": {"bar": "missed, with an error in a change of 23%, against a bar of 9% and 39% for predicting no change", "least_change_taken_as_resolved": "26%"}, "mean bond length": {"bar": "missed, with an error in a change of 2.7% among films, against a bar of 2% and 22% for predicting no change", "least_change_taken_as_resolved": "4%"}, "mean coordination number": {"bar": "missed, with an error in a change of 13% (15% among films), against a bar of 10% and 69% for predicting no change", "least_change_taken_as_resolved": "17%"}}}, "atoms_in_the_cell": {"Al": 4, "Hf": 26, "O": 66, "Zr": 4}, "density_g_per_cm3": 8.527, "youngs_modulus_gpa": 127.849, "mean_coordination": 6.176, "mean_bond_length_angstrom": 2.071, "formation_energy_ev_per_atom": -3.648, "static_dielectric_constant": 20.287, "refractive_index": 2.084, "tauc_gap_ev": 5.349, "bulk_modulus_gpa": 88.885, "shear_modulus_gpa": 50.723, "electronic_dielectric_constant": 4.219, "hse06_gap_between_levels_at_gamma_ev": 5.252, "failures": [], "structure_from_the_learned_potential": {"cubic_cell_side_angstrom": 10.67, "positions_angstrom": {"Al": [[9.118, 4.159, 4.746], [3.815, 1.756, 9.667], [2.524, 7.3, 10.493], [0.069, 8.585, 10.453]], "Hf": [[1.237, 3.101, 3.448], [1.004, 0.206, 5.021], [7.822, 6.021, 2.731], [6.861, 2.288, 6.338], [3.989, 4.034, 2.192], [4.193, 8.603, 5.365], [3.879, 4.772, 9.791], [6.916, 9.689, 4.201], [1.951, 8.357, 2.758], [9.955, 2.835, 7.498], [0.387, 5.63, 8.555], [9.64, 7.771, 4.612], [2.26, 0.636, 1.412], [7.685, 4.547, 9.924], [7.851, 8.257, 10.225], [10.501, 2.508, 0.092], [5.372, 7.737, 8.386], [8.858, 9.557, 7.32], [2.624, 2.537, 6.921], [10.535, 5.686, 1.022], [4.534, 1.551, 4.21], [9.756, 10.269, 2.125], [1.862, 5.716, 5.383], [7.525, 1.341, 9.408], [7.816, 6.055, 6.922], [5.042, 5.128, 5.262]], "O": [[3.669, 6.626, 5.563], [0.635, 1.687, 6.45], [2.96, 2.24, 2.571], [3.745, 7.885, 3.466], [5.852, 9.273, 2.334], [2.478, 9.721, 5.75], [8.706, 9.709, 5.263], [1.641, 1.904, 10.621], [4.926, 10.315, 4.522], [7.664, 3.152, 8.31], [0.259, 9.846, 6.85], [8.578, 5.854, 4.916], [2.779, 0.839, 8.255], [9.106, 7.604, 6.63], [6.77, 4.312, 5.964], [1.236, 6.531, 7.053], [9.428, 4.905, 7.41], [7.15, 8.799, 8.251], [3.256, 4.235, 5.952], [3.98, 5.719, 1.102], [3.68, 0.291, 0.15], [1.104, 7.228, 4.317], [1.793, 5.561, 10.103], [3.848, 6.805, 9.332], [5.055, 3.541, 3.818], [3.945, 3.146, 0.369], [8.551, 5.171, 0.994], [5.694, 8.516, 10.351], [10.141, 6.849, 9.964], [1.103, 7.382, 1.123], [7.677, 6.442, 9.003], [5.765, 6.233, 7.081], [6.745, 1.464, 4.509], [9.418, 1.47, 1.358], [2.529, 1.741, 4.946], [5.76, 5.982, 3.415], [5.555, 1.208, 9.536], [5.631, 1.396, 2.088], [9.541, 9.225, 9.215], [6.144, 8.351, 5.533], [7.49, 10.398, 10.67], [0.438, 3.803, 1.72], [0.768, 10.04, 0.895], [1.103, 3.758, 7.809], [9.717, 1.606, 9.109], [1.616, 8.504, 9.434], [2.431, 10.276, 3.136], [5.801, 4.836, 9.888], [8.001, 0.134, 2.822], [0.264, 4.263, 4.795], [4.01, 8.85, 7.499], [10.001, 4.226, 9.867], [3.691, 3.195, 8.55], [9.305, 8.684, 0.998], [7.749, 0.706, 7.412], [2.527, 4.737, 3.378], [7.521, 2.73, 0.317], [3.341, 8.35, 1.051], [9.854, 6.389, 2.779], [7.993, 8.004, 3.502], [8.196, 3.817, 3.259], [0.08, 9.344, 3.659], [6.975, 7.039, 1.185], [8.873, 2.756, 5.786], [4.82, 2.052, 6.208], [0.339, 1.28, 3.342]], "Zr": [[5.579, 10.415, 0.697], [5.043, 7.429, 1.833], [7.549, 2.061, 2.372], [2.088, 9.678, 7.818]]}}, "structure_relaxed_by_dft": {"cubic_cell_side_angstrom": 10.631, "positions_angstrom": {"Al": [[9.05, 4.146, 4.771], [3.791, 1.742, 9.624], [2.51, 7.269, 10.495], [0.081, 8.6, 10.445]], "Hf": [[1.232, 3.117, 3.438], [1.027, 0.2, 5.013], [7.809, 5.981, 2.712], [6.826, 2.271, 6.32], [4.014, 4.067, 2.204], [4.228, 8.527, 5.374], [3.803, 4.755, 9.768], [6.915, 9.619, 4.17], [1.982, 8.363, 2.76], [9.917, 2.862, 7.485], [0.323, 5.689, 8.487], [9.645, 7.743, 4.577], [2.261, 0.684, 1.414], [7.622, 4.522, 9.885], [7.872, 8.199, 10.187], [10.445, 2.536, 0.093], [5.366, 7.643, 8.411], [8.846, 9.526, 7.291], [2.595, 2.518, 6.905], [10.505, 5.682, 1.004], [4.497, 1.497, 4.172], [9.749, 10.273, 2.147], [1.847, 5.685, 5.392], [7.504, 1.316, 9.385], [7.74, 6.093, 6.846], [5.004, 5.059, 5.255]], "O": [[3.661, 6.568, 5.499], [0.636, 1.696, 6.449], [2.953, 2.282, 2.57], [3.765, 7.871, 3.454], [5.83, 9.225, 2.33], [2.483, 9.625, 5.705], [8.697, 9.678, 5.229], [1.622, 1.922, 10.565], [4.976, 10.247, 4.6], [7.618, 3.145, 8.279], [0.281, 9.814, 6.81], [8.538, 5.856, 4.87], [2.78, 0.808, 8.209], [9.122, 7.582, 6.602], [6.788, 4.305, 5.906], [1.267, 6.599, 7.042], [9.359, 4.93, 7.328], [7.14, 8.732, 8.201], [3.239, 4.205, 5.94], [3.847, 5.746, 1.089], [3.646, 0.293, 0.131], [1.115, 7.181, 4.288], [1.711, 5.548, 10.063], [3.784, 6.78, 9.303], [5.037, 3.475, 3.832], [3.934, 3.146, 0.389], [8.534, 5.111, 0.985], [5.675, 8.445, 10.333], [10.028, 6.874, 9.948], [1.108, 7.371, 1.142], [7.612, 6.408, 8.945], [5.679, 6.14, 7.083], [6.731, 1.464, 4.483], [9.365, 1.486, 1.354], [2.516, 1.729, 4.933], [5.695, 5.849, 3.285], [5.528, 1.197, 9.505], [5.565, 1.346, 2.106], [9.528, 9.236, 9.184], [6.19, 8.156, 5.458], [7.449, 10.34, 10.625], [0.446, 3.804, 1.705], [0.799, 10.007, 0.923], [1.094, 3.831, 7.733], [9.663, 1.61, 9.081], [1.603, 8.46, 9.42], [2.507, 10.294, 3.138], [5.735, 4.881, 9.889], [7.964, 0.122, 2.801], [0.245, 4.26, 4.796], [4.041, 8.777, 7.477], [9.935, 4.22, 9.755], [3.656, 3.183, 8.529], [9.287, 8.694, 1.01], [7.692, 0.686, 7.389], [2.535, 4.731, 3.406], [7.444, 2.72, 0.325], [3.343, 8.369, 1.049], [9.833, 6.376, 2.755], [7.997, 7.971, 3.462], [8.175, 3.8, 3.255], [0.132, 9.324, 3.659], [6.989, 7.012, 1.167], [8.845, 2.721, 5.78], [4.794, 2.054, 6.183], [0.369, 1.269, 3.296]], "Zr": [[5.531, 10.345, 0.671], [5.034, 7.392, 1.81], [7.489, 2.047, 2.388], [2.105, 9.589, 7.782]]}}, "run_times": ["melt and quench on the learned potential PET-MAD-S 1.6 (with VASP's single points, to correct its pressure), 6 runs (100 to 102 atoms): 3,265 to 7,566 s each on 4 vCPUs (AMD EPYC, Intel Xeon).", "r²SCAN+rVV10 relaxation in VASP, 6 runs (100 to 102 atoms): 274 to 458 s each on 16 vCPUs (AMD EPYC, Intel Xeon).", "r²SCAN response to a field in VASP, 4 runs (100 to 102 atoms): 745 to 2,833 s each on 16 vCPUs (AMD EPYC, Intel Xeon).", "r²SCAN+rVV10 force constants in VASP, 4 runs (100 to 102 atoms): 513 to 777 s each on 16 vCPUs (AMD EPYC, Intel Xeon).", "r²SCAN+rVV10 elastic constants in VASP, 6 runs (100 to 102 atoms): 849 to 1,297 s each on 16 vCPUs (AMD EPYC, Intel Xeon).", "HSE06 levels in VASP, 4 runs (100 to 102 atoms): 192 to 214 s each on 16 vCPUs (AMD EPYC, Intel Xeon).", "r²SCAN optical spectrum in VASP, 4 runs (100 to 102 atoms): 576 to 693 s each on 16 vCPUs (AMD EPYC, Intel Xeon)."]}